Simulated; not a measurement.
{"what": "Decomposition of CH3Cl in the gas", "formula": "CH3Cl", "about": "The first step by which one uncharged molecule falls into two, in the gas, which competes with atomic layer deposition. Routes of several steps, chains of radicals, reactions between molecules and those on surfaces weren't searched, and any of them can be far faster. The molecule is a precursor, a co-reactant or a possible by-product of a cycle that deposits a conductor, and may never have been made. Formulas show which atoms are joined, and no multiple bonds.", "method": {"program": "The DFT code, in Gaussian basis sets, with all electrons and scalar relativity (X2C), but for the values that are marked as in plane waves.", "search": "The learned potential OrbMol-v2 searched each species' shapes, conformers and spins. It also ranked the breaking of every bond outside a ring, and the usual eliminations, in which an atom or group moves through a ring of up to six to another that then leaves. It sought the saddles of up to six with low products. DFT followed the loss of each ligand from a metal, and what the potential found likeliest of the rest. Retro-ene steps, those that break two bonds of a ring, and most within one alkyl group weren't searched.", "structures": "The lowest few forms of each low spin, and the saddles, were relaxed in PBE0-D3(BJ), which also gave the harmonic vibrations. That used x2c-TZVPPall on C and H, and the energies' basis on other atoms.", "energies": "Single points on those structures, each with a search for lower electronic states, in x2c-TZVPPall (quadruple zeta from K on) with added diffuse functions, and with no counterpoise correction. Open shells are unrestricted, and so is a singlet where that lowers it. Each species has the spin that is lowest in ωB97M-V, which is the main method, and a saddle has the molecule's. ωB97M(2) is a double hybrid, which can fail badly for a partly filled d shell.", "CCSD(T)": "On restricted Hartree–Fock orbitals, in x2c-TZVPPall, plus MP2's change on going to x2c-QZVPPall with added diffuse functions. Hf to Hg instead have cc-pwCVTZ-PP and cc-pwCVQZ-PP, with core potentials. The valence is correlated, with any shells just under it. It isn't extrapolated to a complete basis.", "plane_waves": "Four functionals that are used on metals' surfaces are shown for comparison, and enter no rate. They are PAW single points on the same structures and spins, with 10 Å or more between periodic images, and cutoffs centred on 510 or 570 eV. RPBE has no dispersion, and optB88-vdW is close kin to rev-vdW-DF2, so their agreement shows little.", "thermal_terms": "An ideal gas of rigid rotors with unscaled harmonic vibrations, in one conformer. The entropy of modes under about 100 cm⁻¹ is damped by Grimme's formula. All the methods share these terms, and the spin–orbit shift.", "charges_and_bond_orders": "Intrinsic charges come from the DFT code's own form of intrinsic atomic orbitals, and bond orders are Wiberg–Mayer indices in similar orbitals.", "rates": "A channel with a saddle has transition-state theory's rate, with no tunnelling. One without is a rough ceiling, as no path was calculated: the equilibrium constant, times the rate at which its products would rejoin at every collision of hard spheres 5 Å across. That ceiling and kT/h cap every channel. A barrier to rejoining, a change of spin or the need to line up can make the real rate lower by powers of ten. Each is then slowed to 100 Pa of N2 by Lindemann and Hinshelwood's formula, with strong collisions and harmonic states. They're forward rates alone, and an error of 10 kJ/mol changes one 8-fold at 300 °C. The shared entropies' error can be tenfold too, and isn't in the spread."}, "check_against_measurements": "On 36 measured main-group bond enthalpies (nearly all to H, halogens or alkyls, and none of them to Ga or In), ωB97M-V is off by a mean of 10 kJ/mol (3.1%), and passes the marks that were set beforehand. Against 5 measured rates of silanes' and aluminium alkyls' eliminations at high pressure, the rates were off by a mean factor of 18.1 in ωB97M-V, 19.8 in PBE0-D3(BJ) and 86.0 in r²SCAN-D4. As free-energy barriers, in ωB97M-V, 8 differences between them of over 0.2 eV (0.68 on average) were 29% off, and 100% had the right sign. So ωB97M-V missed our pass mark (tenfold, with differences under 50% off and 85% right in sign). No transition metal's rate was checked, nor the slowing at low pressure.", "searched": {"starts_of_the_molecule": 16, "channels_ranked_by_the_learned_potential": 3, "saddles_sought": 0, "saddles_that_it_found": 0}, "channels": [{"reaction": "CH3Cl → CH3 + Cl", "how": "a covalent bond breaks", "products_less_the_molecule": {"enthalpy_at_298_K_kJ_per_mol": {"ωB97M-V": 353.4, "PBE0-D3(BJ)": 348.9, "r²SCAN-D4": 334.4, "ωB97M(2)": 351.2, "CCSD(T)": 342.1}, "agreement": "They agree on its sign, and span 19 kJ/mol, or 5% of ωB97M-V's.", "the_same_in_plane_waves": {"rev-vdW-DF2": 356.5, "r²SCAN+rVV10": 335.9, "optB88-vdW": 346.6, "RPBE": 331.7}, "spin–orbit_shift_within_those_kJ_per_mol (only degenerate radicals' and atoms' first-order lowering)": -3.7, "PBE0-D3(BJ)_entropy_at_298_K_and_1_bar_J_per_mol_K": 126}, "ceiling_on_the_forward_rate_at_300_°C": {"log10_per_s_in_100_Pa_of_N2": {"ωB97M-V": -19.2, "PBE0-D3(BJ)": -18.8, "r²SCAN-D4": -17.6, "ωB97M(2)": -19.0, "CCSD(T)": -18.2}, "in_ωB97M-V": {"at_high_pressure": {"log10_per_s": -15.5, "Arrhenius_energy_kJ_per_mol": 355, "log10_of_the_prefactor_per_s": 16.9}, "log10_of_the_share_of_10_Pa_of_this_reactant_that_this_step_alone_would_split_at_equilibrium": -10.7}}}], "these_channels_together": {"conditions": "10 Pa of the vapour in 100 Pa of N2. In ωB97M-V at 300 °C the fastest is CH3Cl → CH3 + Cl, which has only a ceiling. It's for single molecules, with no oligomer counted.", "fastest_of_them_at_300_°C": "the same in every method", "log10_of_the_ceiling_on_the_forward_rate_per_s": {"100 °C": {"ωB97M-V": -36.1, "PBE0-D3(BJ)": -35.5, "r²SCAN-D4": -33.6, "ωB97M(2)": -35.8, "CCSD(T)": -34.6}, "200 °C": {"ωB97M-V": -25.8, "PBE0-D3(BJ)": -25.4, "r²SCAN-D4": -23.9, "ωB97M(2)": -25.6, "CCSD(T)": -24.7}, "300 °C": {"ωB97M-V": -19.2, "PBE0-D3(BJ)": -18.8, "r²SCAN-D4": -17.6, "ωB97M(2)": -19.0, "CCSD(T)": -18.2}, "400 °C": {"ωB97M-V": -14.5, "PBE0-D3(BJ)": -14.2, "r²SCAN-D4": -13.2, "ωB97M(2)": -14.4, "CCSD(T)": -13.7}}, "spread_across_methods_in_powers_of_ten": {"100 °C": 2.5, "200 °C": 2.0, "300 °C": 1.6, "400 °C": 1.3}, "°C_at_which_the_ceiling_on_the_forward_rate_reaches_0.01_per_s": {"ωB97M-V": "over 800", "PBE0-D3(BJ)": "over 800", "r²SCAN-D4": "over 800", "ωB97M(2)": "over 800", "CCSD(T)": "over 800"}, "°C_at_which_CH3Cl → CH3 + Cl_alone_would_split_1%_of_10_Pa_of_its_reactant_at_equilibrium": {"ωB97M-V": "over 800", "PBE0-D3(BJ)": "over 800", "r²SCAN-D4": "over 800", "ωB97M(2)": "over 800", "CCSD(T)": "over 800"}}, "species": [{"species": "CH3Cl", "spin_in_ωB97M-V": "singlet", "in_PBE0-D3(BJ)": {"bond_lengths_Å": {"C–H": [1.09], "C–Cl": [1.77]}, "dipole_moment_D": 1.9, "highest_filled_level_eV": -8.47, "orbital_gap_eV": 8.24, "zero_point_energy_kJ_per_mol": 99.3, "entropy_at_298_K_J_per_mol_K": 234, "atoms_Å": "C 0.000 0.000 0.000; H 0.423 0.991 0.134; H -1.004 0.070 -0.408; H 0.633 -0.596 -0.652; Cl -0.089 -0.795 1.583"}}, {"species": "CH3", "spin_in_ωB97M-V": "doublet", "in_PBE0-D3(BJ)": {"bond_lengths_Å": {"C–H": [1.08]}, "atoms_Å": "C 0.000 0.000 0.000; H 0.208 0.568 0.894; H -0.318 -1.029 0.076; H 0.110 0.460 -0.970"}}, {"species": "Cl", "spin_in_ωB97M-V": "doublet"}], "relaxed_again_in_plane_waves": {"method": "From the same search, relaxed in rev-vdW-DF2 with the spin held, and with vibrations by finite differences. Its entropy is harmonic, at 1 bar, with softer modes raised to 50 cm⁻¹.", "species": [{"species": "CH3Cl", "in_rev-vdW-DF2": {"spin": "singlet", "entropy_at_298_K_J_per_mol_K": 235, "wavenumbers_cm⁻¹_(imaginary_as_negative)": "703 995 995 1331 1433 1433 2983 3079 3080"}}]}, "run_times": ["search over shapes, conformers and spins, with the learned potential OrbMol-v2, 2 runs (4 to 5 atoms): 16 to 19 s each on 4 vCPUs (AMD EPYC).", "rev-vdW-DF2 relaxations and vibrations in plane waves, in the DFT code (5 atoms): 211 s on 8 vCPUs (AMD EPYC).", "single points in four functionals in plane waves, in the DFT code, 4 runs (1 to 5 atoms): 51 to 276 s each on 8 vCPUs (AMD EPYC, Intel Xeon).", "PBE0-D3(BJ) relaxations and vibrations, in the DFT code, 3 runs (1 to 5 atoms): 5 to 19 s each on 4 vCPUs (AMD EPYC).", "single points in four functionals, with PBE0's charges and bond orders, in the DFT code, 3 runs (1 to 5 atoms): 4 to 13 s each on 4 vCPUs (AMD EPYC).", "survey of the ways to fall apart, with the learned potential OrbMol-v2 (5 atoms): 16 s on 4 vCPUs (AMD EPYC).", "CCSD(T) in a triple-zeta basis, and MP2 in a quadruple-zeta one, in the DFT code, 3 runs (1 to 5 atoms): 3 to 7 s each on 4 vCPUs (AMD EPYC)."]}